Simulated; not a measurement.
{"material": "amorphous Sn₆₁Al₂₁Mg₁₈ oxide", "family": "amorphous oxide semiconductors", "design": {"base": "Sn", "second": "Al", "second_percent": 21, "third": "Mg", "third_percent": 18, "fourth": null, "fourth_percent": 0}, "nominal_atomic_percent": {"Al": 7.73, "Mg": 6.63, "O": 63.17, "Sn": 22.47}, "method": "One cell of this glass, which learned potentials quenched from the melt and DFT then relaxed. One cell's values scatter about the glass's. Springs kept the hot anions from pairing. So fast a quench leaves more disorder than a real glass has, and the composition may really crystallise or unmix. VASP then calculated the cells in r²SCAN+rVV10 at one k-point, without spin. A cell counts as relaxed if no force is over 0.15 eV/Å. A learned potential proposes how the ions follow a strain or a field, and directions in which it slides are pinned. That can leave one cell's modulus a fifth too high. The moduli are Voigt's averages, an upper bound. Neighbours are counted within 1.32 times the cation's usual distance to its three nearest anions, and their means are over the cations. The mean bond length averages each kind of bond's median. The formation energy is from the elements' crystals and molecules, whose runs had their own cutoff and k-meshes, with no correction. The electrons' responses are plain r²SCAN's. The spectrum is of independent electrons on a finer mesh, with the empty bands raised by HSE06's shift. Tauc's line is fitted where α is 30,000 to 200,000 per cm, and no gap is given where it ends well below the cells' lowest transitions. The index is at 633 nm, from ε∞ in a finite field, with that spectrum's dispersion.", "check_against_measurements": {"summary": "Against measurements on dense films and bulk glasses of oxides and oxynitrides, this method's mean error, and its root-mean-square error in a change, were: density 1% low and 5% (45 cases); Young's modulus 18% low and 21% (29 cases); index 1% high and 3% (34 cases); dielectric constant κ 3% low and 37% (76 cases); Tauc gap 13% low and 23% (31 cases, and 1 with no value). Over amorphous materials of all sorts, they were 1% high and 2% for 50 bond lengths, and 1% high and 13% for 53 coordination numbers. No formation energy or thermal conductivity was compared.", "properties": {"density": {"bar": "met", "least_change_taken_as_resolved": "12%"}, "Young's modulus": {"bar": "missed, with an error in a change of 21% (23% among films), against a bar of 11% and 64% for predicting no change", "least_change_taken_as_resolved": "26%"}, "refractive index": {"bar": "missed, with an error in a change of 4.1% among films, against a bar of 3.5% and 19% for predicting no change", "least_change_taken_as_resolved": "7%"}, "dielectric constant κ": {"bar": "missed, with an error in a change of 37% (45% among films), against a bar of 15% and 90% for predicting no change", "least_change_taken_as_resolved": "57%"}, "mean bond length": {"bar": "missed, with an error in a change of 2.7% among films, against a bar of 2% and 22% for predicting no change", "least_change_taken_as_resolved": "4%"}, "mean coordination number": {"bar": "missed, with an error in a change of 13% (15% among films), against a bar of 10% and 69% for predicting no change", "least_change_taken_as_resolved": "17%"}}}, "atoms_in_the_cell": {"Al": 8, "Mg": 7, "O": 65, "Sn": 23}, "density_g_per_cm3": 5.551, "youngs_modulus_gpa": 130.82, "mean_coordination": 5.447, "mean_bond_length_angstrom": 2.015, "formation_energy_ev_per_atom": -2.187, "static_dielectric_constant": 13.699, "refractive_index": 1.938, "bulk_modulus_gpa": 87.627, "shear_modulus_gpa": 52.279, "electronic_dielectric_constant": 3.621, "hse06_gap_between_levels_at_gamma_ev": 2.989, "failures": [], "structure_from_the_learned_potential": {"cubic_cell_side_angstrom": 10.776, "positions_angstrom": {"Al": [[9.302, 10.47, 7.882], [8.902, 5.506, 4.961], [3.437, 5.037, 0.129], [5.831, 6.124, 3.206], [4.502, 0.851, 4.042], [7.731, 10.58, 10.646], [10.291, 3.661, 2.938], [5.631, 4.583, 8.339]], "Mg": [[7.689, 2.365, 2.769], [1.101, 4.063, 5.348], [9.109, 2.271, 5.941], [5.729, 9.616, 6.232], [2.612, 9.641, 6.169], [3.679, 9.166, 2.938], [0.059, 5.566, 0.418]], "O": [[4.073, 4.294, 9.255], [0.29, 1.559, 5.813], [0.758, 7.295, 1.242], [3.878, 1.414, 10.377], [6.21, 1.088, 3.09], [7.288, 8.848, 0.535], [8.291, 8.993, 3.257], [5.923, 6.554, 8.093], [4.389, 6.515, 10.372], [3.173, 8.447, 1.146], [1.374, 2.693, 9.281], [2.12, 3.382, 6.853], [4.981, 6.754, 4.77], [8.138, 0.662, 6.958], [5.491, 7.954, 2.642], [8.744, 3.928, 2.12], [8.075, 5.236, 6.526], [8.914, 6.977, 8.393], [3.462, 5.56, 1.954], [2.519, 7.918, 3.858], [0.157, 7.969, 9.405], [1.975, 10.641, 10.278], [10.638, 0.684, 8.452], [5.058, 10.182, 1.542], [10.525, 10.115, 3.928], [2.658, 8.655, 8.996], [5.126, 8.941, 9.593], [9.971, 9.28, 6.785], [9.709, 4.229, 10.135], [1.423, 0.392, 2.111], [6.497, 3.014, 1.135], [0.572, 4.886, 2.228], [1.702, 2.916, 3.797], [6.189, 2.948, 7.609], [0.277, 5.417, 7.612], [7.369, 6.016, 4.222], [8.293, 1.414, 9.738], [3.856, 1.718, 2.536], [6.158, 0.508, 10.2], [7.299, 8.452, 5.961], [8.953, 6.334, 0.461], [7.162, 4.626, 9.409], [10.251, 9.471, 0.562], [5.337, 4.866, 6.503], [10.723, 1.753, 0.586], [8.45, 9.699, 9.214], [4.435, 2.07, 5.247], [10.055, 4.229, 4.646], [4.174, 8.436, 6.655], [9.508, 3.108, 7.72], [3.064, 6.091, 7.434], [5.21, 9.987, 4.369], [9.851, 6.993, 5.332], [8.149, 0.413, 1.531], [7.641, 2.827, 4.774], [2.289, 5.376, 4.468], [6.268, 5.919, 1.466], [5.315, 0.067, 7.709], [5.199, 4.312, 3.637], [10.067, 1.855, 3.206], [1.824, 5.449, 10.193], [2.82, 10.76, 4.499], [1.528, 8.007, 6.304], [2.705, 0.242, 7.516], [2.842, 3.426, 0.971]], "Sn": [[7.62, 4.732, 0.654], [10.103, 0.124, 1.948], [6.604, 9.816, 2.81], [2.111, 4.596, 8.433], [3.377, 3.705, 2.976], [4.169, 7.434, 8.536], [5.879, 3.326, 5.43], [9.163, 8.844, 4.983], [9.01, 8.04, 10.279], [1.376, 1.632, 7.496], [2.008, 1.632, 0.488], [5.316, 1.431, 1.075], [8.952, 4.955, 8.337], [6.762, 1.264, 8.359], [3.819, 10.486, 9.179], [10.76, 7.433, 7.412], [6.506, 6.577, 6.13], [1.116, 0.965, 4.057], [1.505, 8.722, 10.767], [1.801, 6.472, 2.684], [10.031, 2.327, 9.578], [5.237, 8.024, 0.647], [3.124, 6.897, 5.545]]}}, "structure_relaxed_by_dft": {"cubic_cell_side_angstrom": 10.753, "positions_angstrom": {"Al": [[9.277, 10.447, 7.85], [8.88, 5.487, 4.939], [3.435, 5.025, 0.127], [5.815, 6.11, 3.194], [4.499, 0.847, 4.051], [7.706, 10.56, 10.622], [10.27, 3.649, 2.929], [5.622, 4.581, 8.318]], "Mg": [[7.667, 2.361, 2.77], [1.099, 4.063, 5.343], [9.091, 2.261, 5.927], [5.737, 9.603, 6.22], [2.617, 9.62, 6.153], [3.656, 9.164, 2.928], [0.057, 5.562, 0.421]], "O": [[4.068, 4.279, 9.236], [0.281, 1.541, 5.803], [0.745, 7.286, 1.248], [3.865, 1.413, 10.351], [6.203, 1.077, 3.101], [7.261, 8.828, 0.525], [8.273, 8.959, 3.239], [5.917, 6.535, 8.077], [4.384, 6.496, 10.35], [3.16, 8.427, 1.14], [1.374, 2.683, 9.27], [2.119, 3.367, 6.836], [4.974, 6.747, 4.749], [8.112, 0.655, 6.925], [5.479, 7.937, 2.635], [8.724, 3.917, 2.113], [8.061, 5.228, 6.507], [8.885, 6.972, 8.37], [3.458, 5.556, 1.949], [2.518, 7.907, 3.852], [0.157, 7.941, 9.387], [1.955, 10.62, 10.248], [10.607, 0.681, 8.433], [5.037, 10.16, 1.542], [10.492, 10.09, 3.91], [2.646, 8.629, 8.979], [5.117, 8.924, 9.575], [9.957, 9.257, 6.763], [9.689, 4.23, 10.121], [1.429, 0.388, 2.102], [6.472, 3.013, 1.124], [0.582, 4.862, 2.217], [1.698, 2.904, 3.803], [6.197, 2.961, 7.592], [0.277, 5.402, 7.589], [7.35, 5.991, 4.202], [8.27, 1.415, 9.716], [3.853, 1.72, 2.551], [6.138, 0.513, 10.18], [7.302, 8.438, 5.943], [8.93, 6.331, 0.472], [7.148, 4.626, 9.391], [10.228, 9.455, 0.563], [5.308, 4.865, 6.484], [10.694, 1.756, 0.591], [8.435, 9.685, 9.192], [4.445, 2.041, 5.283], [10.035, 4.211, 4.633], [4.181, 8.418, 6.646], [9.489, 3.1, 7.703], [3.05, 6.079, 7.427], [5.188, 9.951, 4.364], [9.841, 6.971, 5.295], [8.124, 0.408, 1.526], [7.631, 2.822, 4.762], [2.286, 5.361, 4.462], [6.244, 5.898, 1.458], [5.302, 0.07, 7.691], [5.181, 4.297, 3.633], [10.041, 1.85, 3.199], [1.819, 5.443, 10.175], [2.819, 10.736, 4.492], [1.533, 7.992, 6.29], [2.701, 0.238, 7.502], [2.845, 3.421, 0.968]], "Sn": [[7.605, 4.723, 0.651], [10.079, 0.135, 1.936], [6.583, 9.785, 2.814], [2.107, 4.581, 8.416], [3.361, 3.703, 2.976], [4.165, 7.416, 8.521], [5.869, 3.324, 5.421], [9.158, 8.819, 4.959], [8.987, 8.029, 10.257], [1.37, 1.623, 7.482], [1.999, 1.63, 0.481], [5.297, 1.427, 1.078], [8.936, 4.952, 8.317], [6.744, 1.268, 8.339], [3.812, 10.461, 9.157], [10.748, 7.419, 7.397], [6.491, 6.569, 6.113], [1.115, 0.956, 4.05], [1.499, 8.704, 10.74], [1.8, 6.465, 2.679], [10.006, 2.327, 9.561], [5.225, 8.004, 0.646], [3.127, 6.88, 5.536]]}}, "run_times": ["melt and quench on the learned potential PET-MAD-S 1.6 (with VASP's single points, to correct its pressure), 6 runs (101 to 103 atoms): 3,691 to 4,917 s each on 16 vCPUs (AMD EPYC).", "r²SCAN+rVV10 relaxation in VASP, 6 runs (101 to 103 atoms): 361 to 2,819 s each on 16 vCPUs (AMD EPYC).", "r²SCAN response to a field in VASP, 4 runs (101 to 103 atoms): 1,392 to 2,432 s each on 16 vCPUs (AMD EPYC, Intel Xeon).", "r²SCAN+rVV10 force constants in VASP, 4 runs (101 to 103 atoms): 781 to 900 s each on 16 vCPUs (AMD EPYC).", "r²SCAN+rVV10 elastic constants in VASP, 6 runs (101 to 103 atoms): 916 to 1,452 s each on 16 vCPUs (AMD EPYC, Intel Xeon).", "HSE06 levels in VASP, 4 runs (101 to 103 atoms): 197 to 339 s each on 16 vCPUs (AMD EPYC, Intel Xeon).", "r²SCAN optical spectrum in VASP, 4 runs (101 to 103 atoms): 1,327 to 2,115 s each on 16 vCPUs (AMD EPYC, Intel Xeon)."]}